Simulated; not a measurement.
{"formula": "Ba8In2Ga", "space_group": "C2/m", "property": "magnetic moments under pressure", "method": {"name": "r²SCAN, from cells of slightly less and more volume with the shape and atoms relaxed, at 0 K", "program": "dft", "known_error": "In our tests of r²SCAN on three strongly magnetic metals, the net moment's fall with pressure was within 12% of the measured one in two of them, but three times too small in YFe₂, and in 29 crystals whose d ln m/d ln V was 1 or more, another meta-GGA found no magnetic order in half, and typically differed by a factor of two in the rest."}, "caution": "The crystal's structure or ground state is in some doubt; see the notes after the results.", "values": {"log_moment_slope_with_log_volume": 1.56, "hydrostatic_bulk_modulus_GPa": 14.3}, "structure": {"cell": {"a": 21.217, "b": 6.051, "c": 8.301, "beta": 108.82}, "sites": [["Ba", "4i", 0.0975, 0, 0.4294], ["Ba", "4i", 0.1607, 0, 0.952], ["Ba", "4i", 0.2942, 0, 0.7035], ["Ba", "4i", 0.4735, 0, 0.2051], ["In", "4i", 0.3173, 0, 0.3014], ["Ga", "2a", 0, 0, 0]], "relaxed_in": "r²SCAN", "starting_structure": "a calculated one from the Alexandria database"}, "ground_state": {"method": "r²SCAN", "program": "dft", "energy_above_hull_meV_per_atom": 0, "magnetic_order": "ferromagnetic"}, "notes_on_the_results": {"notes": ["With 2% less and more volume (steps of 0.02 in ln V), and the shape and atoms relaxed, in the same magnetic order, the pressure changes by +0.30 and −0.27 GPa, which is a bulk modulus of 14.3 GPa. Each 1% of volume changes a by 0.41%, b by 0.22% and c by 0.30%, and the angles too.", "The integral of the spin density's size, which is 0.26 μB per atom, changes by −3.03% when squeezed and by +3.23% when stretched, so d ln m/d ln V is 1.56. The net moment changes by +0.008 and −0.009 μB per formula unit.", "The remaining notes are on the crystal's structure and ground state.", "DFT often gives a metal weak moments that the real one lacks, so this one's may not be real."]}, "run_times": {"this_property": ["r²SCAN relaxation in a fixed cell, 7 runs (11 atoms, 200 k-points, spin-polarised): from 57 s (1 step) to 2.1 min (4 steps) on 16 vCPUs (AMD EPYC), summing to 11 min."]}}